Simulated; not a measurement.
{"formula": "Mg3InSe4", "space_group": "P-43m", "property": "plasma frequency and Fermi velocity", "method": {"name": "r²SCAN+rVV10", "program": "The DFT code and BoltzTraP2 26.3.1", "known_error": "In our tests on 28 metals, its plasma frequencies missed the measured ones by 13% in the median and were mostly too high, most of all in the magnets Fe and FeSn, at 1.7 and 2.6 times the measured."}, "notes": ["BoltzTraP2 interpolated the bands from 56 irreducible k-points. The sums over the Fermi surface are at 300 K, without spin–orbit coupling. The plasma frequency is Drude's, unscreened. All electrons are taken to have one mean free path λ, which isn't calculated. Correlations that make electrons heavier are left out."], "structure": {"cell": {"a": 6.064}, "sites": [["Mg", "3c", 0, 0.5, 0.5], ["In", "1a", 0, 0, 0], ["Se", "4e", 0.2634, 0.2634, 0.2634]], "relaxed_in": "r²SCAN+rVV10", "starting_structure": "a calculated one from the Alexandria database"}, "values": {"plasma_frequency_eV": 2.3, "rms_fermi_velocity_1e5_m_per_s": 4.4, "resistivity_times_mean_free_path_1e-16_ohm_m2": 41.4}, "ground_state": {"method": "r²SCAN+rVV10", "program": "dft", "energy_above_hull_meV_per_atom": 148, "magnetic_order": "none"}, "notes_on_the_results": {"notes": ["On their own k-mesh, these sums have 0.29 states per eV and atom at the Fermi level."]}, "run_times": {"this_property": ["r²SCAN+rVV10 single point with band energies, 2 runs (8 atoms, 256 k-points): 24 s (bands at 28 k-points) and 32 s (bands at 56 k-points) on 4 vCPUs (Intel Xeon).", "r²SCAN+rVV10 single point with band energies (8 atoms, 256 k-points, bands at 320 k-points): 19 s on 16 vCPUs (Intel Xeon).", "BoltzTraP2, band interpolation and Boltzmann transport, 2 runs (8 atoms, 1 band): 2 s (28 irreducible k-points) and 2 s (56 irreducible k-points) on 4 vCPUs (AMD EPYC).", "Together these used 9.1 vCPU-minutes."]}}